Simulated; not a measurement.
{"formula": "MnNiZn", "space_group": "Imm2", "property": "magnetic ground state among collinear orders", "method": {"name": "r²SCAN", "program": "dft", "known_error": "On metals of V to Ni other than oxides and halides in our tests, it told rightly whether a magnet has a net moment or is an antiferromagnet in 82 of 96, made strong magnets' net moments 14% too large on average, and gave moments to 13 of 22 that have no magnetic order. Its competing phases and elements may have used any of our builds. Put on one zero, their energies agreed within 0.13 meV per atom in nine of ten, but about one magnetic run in fifty ended in another state."}, "notes": ["The moments are spins alone, and a site's is that within a sphere whose radius is about 0.4 of its atom's shortest bond.", "Moments that are too large can reverse the polarisation's sign, as they do in iron.", "In our tests r²SCAN made most magnetic metals' net moments too large, a few by over half. A weak moment can be several times too large, and even a large one may not be real.", "r²SCAN's large moments on Mn made several metals' volumes over 5% too large in our tests."], "caution": "Some of these results are doubtful; see the notes after them.", "values": {"magnetic_order": "ferromagnetic", "kind_of_order_is_decided_in_this_method": true, "net_moment_μB_per_formula_unit": 4.33, "magnetisation_T": 1.33, "site_moments_μB": {"Mn": 3.72, "Ni": 0.63, "Zn": -0.03}, "spin_polarisation_at_fermi_level_percent": -1, "list_of_orders": [{"order": "parallel spins", "energy_meV_per_magnetic_atom": 0}, {"order": "spins opposed in half of the Mn–Mn pairs at 2.84 Å, none at 3.26 Å and 1/4 at 4.63 Å", "energy_meV_per_magnetic_atom": 36}, {"order": "spins opposed in none of the Mn–Mn pairs at 2.84 Å, none at 3.26 Å and all at 4.63 Å", "energy_meV_per_magnetic_atom": 64}, {"order": "spins opposed in half of the Mn–Mn pairs at 2.84 Å, none at 3.26 Å and 3/4 at 4.63 Å", "energy_meV_per_magnetic_atom": 79}, {"order": "spins opposed in all of the Mn–Mn pairs at 2.84 Å, none at 3.26 Å and half at 4.63 Å", "energy_meV_per_magnetic_atom": 81}]}, "structure": {"cell": {"a": 2.846, "b": 3.257, "c": 8.202}, "sites": [["Mn", "2a", 0, 0, 0], ["Ni", "2a", 0, 0, 0.3412], ["Zn", "2a", 0, 0, 0.6808]], "relaxed_in": "r²SCAN", "starting_structure": "a calculated one from the Alexandria database"}, "ground_state": {"method": "r²SCAN", "program": "dft", "energy_above_hull_meV_per_atom": 16}, "notes_on_the_results": {"notes": ["By their coarse meshes of k-points, the list's energies can be several meV off.", "The polarisation is averaged over about 0.1 eV, and is negative since it favours the minority spin.", "This is the lowest state found from nine collinear starts. The list's distances and energies, per Mn or Ni atom, are from rougher runs with fewer k-points, on the structure relaxed from parallel spins. One opposed order ends in a cell of another shape, which differs from this one by a strain of up to 12%, and lies 47 meV per Mn or Ni atom above this state. That isn't a coupling of the spins. An order that turns over less often, as with two layers up and two down, or unevenly, as with one spin in four, lies closer to parallel spins, at +36 meV per Mn or Ni atom in the rougher runs, but isn't counted as the best other state. The list leaves out further states, from +99 up."]}}